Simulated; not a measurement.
{"formula": "Ba7BiSb2O2", "space_group": "I4/mmm", "property": "Bader charges", "method": {"name": "r²SCAN+rVV10, with Bader's analysis of the density", "program": "our DFT code", "known_error": "In our tests on over 100 crystals, our DFT code's and VASP's mean charges of an element differed by 0.01 e in the median, and by about 0.3 e at most, in perchlorates, where our DFT code's match a calculation with all the electrons."}, "notes": ["Sites are numbered by element in the order of the structure's list, and are given only where an element's atoms differ by 0.05 e or more.", "A Bader charge is not an oxidation state: in a salt it's usually smaller, and in an alloy it also counts how the atoms share the space.", "Our own script averages the atoms' charges, and gives any maximum of the density on a bond between two like atoms of a non-metal or metalloid to those atoms.", "Electrons between the atoms, as in an electride, count as an atom's unless the density has a maximum there.", "The values leave out spin–orbit coupling."], "values": {"mean_charges_e": {"Ba": 1.25, "Bi": -1.9, "Sb": -1.93, "O": -1.49}, "charges_of_unlike_sites_e": {"Ba1": 1.2, "Ba2": 1.31, "Ba3": 1.23}, "mean_basin_volumes_Å3": {"Ba": 29.2, "Bi": 55.3, "Sb": 58.9, "O": 16.4}}, "structure": {"cell": {"a": 5.334, "c": 28.865}, "sites": [["Ba", "2a", 0, 0, 0], ["Ba", "4e", 0, 0, 0.2009], ["Ba", "8g", 0, 0.5, 0.0964], ["Bi", "2b", 0, 0, 0.5], ["Sb", "4e", 0, 0, 0.3212], ["O", "4e", 0, 0, 0.0946]], "relaxed_in": "r²SCAN+rVV10", "starting_structure": "a calculated one from the Alexandria database"}, "ground_state": {"method": "r²SCAN+rVV10", "program": "our DFT code", "energy_above_hull_meV_per_atom": 17, "magnetic_order": "none"}, "notes_on_the_results": {"notes": ["The remaining notes are on the crystal's structure and ground state.", "The ground state's Fermi level lies about 0.7 eV above a gap of about 0.8 eV, with 1 electron between them for every 12 atoms."]}, "run_times": {"this_property": ["Our DFT code, r²SCAN+rVV10 single point with Bader charges (12 atoms, 243 k-points): 13 s on 16 vCPUs (AMD EPYC)."]}}